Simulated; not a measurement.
{"formula": "Zr4Ru7P6", "space_group": "Im-3m", "property": "optical response and colour of a metal", "method": {"name": "r²SCAN", "program": "dft", "known_error": "In our tests on 21 metals, its reflectance near 633 nm missed the measured one by 4 percentage points in the median, but by 19 to 28 in copper, TiN and AuAl₂, and in an earlier test by 38 in VN."}, "notes": ["The spectrum is that of independent particles, without local fields or spin–orbit coupling. The free electrons' damping isn't calculated, but taken as 0.1 eV. The transitions between bands are smeared by 0.1 eV, and their lifetimes, which would smooth peaks and dips, are left out.", "A reflectance is a flat surface's at normal incidence, and the colour is that of its mirror reflection in daylight. They and ε are means over polarisations. The film is free-standing and has that mean ε, and the sunlight is AM1.5G. The sphere is far smaller than the wavelength, and a value for a range is a mean over photon energy. The dip is the lowest clear local minimum from 390 to 750 nm, and its place is only rough.", "The lowest plasmon is taken as the first energy at which ε₁ rises through zero with an ε₂ under 2, or under 5 if that zero is sharp. The strongest peak of energy loss can lie far higher. Over 8 eV ε₁ often grazes zero, so the plasmon can be many eV wide, and another zero could have counted. Its energy hasn't been tested against measurement."], "structure": {"cell": {"a": 7.938}, "sites": [["Zr", "8c", 0.25, 0.25, 0.25], ["Ru", "2a", 0, 0, 0], ["Ru", "12d", 0.25, 0, 0.5], ["P", "12e", 0.3201, 0, 0]], "relaxed_in": "r²SCAN", "starting_structure": "a guess, made by putting other elements into a known structure and scaling its cell"}, "values": {"unscreened_plasma_energy_of_free_electrons_eV": 1.85, "lowest_plasmon_eV": 21.31, "interband_onset_eV": null, "reflectance_percent": {"450 nm": 52, "550 nm": 49, "633 nm": 49, "650 nm": 49}, "permittivity_at_633_nm": {"ε1": 14, "ε2": 20}, "dip_in_reflectance": {"wavelength_nm": 580, "reflectance_percent": 47}, "interband_ε2": {"0.5 eV": 12, "0.75 eV": 15, "1 eV": 15, "1.25 eV": 22, "1.5 eV": 29, "2 eV": 19, "3 eV": 23, "5 eV": 13}, "colour_CIELAB": {"L*": 76, "a*": -2, "b*": -3, "C*": 3}, "sunlight_absorbed_by_an_opaque_piece_percent": 48, "daylight_through_a_10_nm_film_percent": 19, "absorption_of_a_small_sphere_in_water_um2_per_um3": {"400 to 700 nm": 7.5, "700 to 1350 nm": 2.6}, "mean_interband_ε2_from_800_to_2500_nm": 19}, "ground_state": {"method": "r²SCAN", "program": "dft", "energy_above_hull_meV_per_atom": 40, "magnetic_order": "none"}, "notes_on_the_results": {"notes": ["The mean ε₁ first rises through zero at 0.35 eV, but with an ε₂ of 23 that is too damped to count as a plasmon. The lowest zero that is sharp, or has little loss, is the plasmon at 21.31 eV.", "Up to 8 eV, the mean ε₂ of the transitions between bands has local peaks of 32 at 1.4 eV and 28 at 2.5 eV. It is already over 1 at 0.3 eV, the lowest energy that is looked at, so no onset is given. A clear window, in which it stays under 1 just above the plasmon, is looked for only where the plasmon lies under 5 eV.", "Between 0.5 and 5 eV, a small sphere of it in water absorbs with its most prominent peak at 2.05 eV, where its cross-section for each volume is 6.2 μm² per μm³ and ε is 14 + 19i. By 5 eV that cross-section has risen further, to 41. The sphere's plasmon needs ε₁ near −3.5 and a small ε₂."]}, "run_times": {"this_property": ["r²SCAN single point with independent-particle optics (17 atoms, 7×7×7 k-mesh, 230 bands, k·p interpolation between the k-points): 2.5 min on 4 vCPUs (Intel Xeon)."]}}